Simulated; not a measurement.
{"formula": "WAlGe", "space_group": "Fdd2", "property": "orbital make-up of the electronic states", "method": {"name": "r²SCAN, with Löwdin's projections of the states", "program": "our DFT code", "known_error": "In our tests on 61 crystals, our DFT code and VASP agreed within 0.05 eV on a centre and 1 point on a share nine times in ten, but another choice of orbitals often changes a share by 10 to 60% of itself, and typically moves a centre by 0.1 eV, or by 0.3 for an early metal's d and 0.7 for a metal's p."}, "notes": ["Our DFT code projects the states on free atoms' orbitals, made orthogonal by Löwdin's method, and our own script averages over energy, so counts and shares are approximate.", "A shell's centre is the mean energy of the middle 80% of its filled states, over all its element's atoms, and its marks are the means around their 10% and 90% points. Its count includes its share of the bonds, so a formally empty shell has one too.", "Energies are from the Fermi level, and states are counted down to −17 eV. A shell may have gaps between its marks, so its centre is a mean and needn't be a level. Weight in a distant band can pull a mark far out, and the centre too.", "Densities of states are of both spins, and are converged to about 5%, except beside narrow peaks and in dips. Those at the Fermi level are averaged over about 0.1 eV, so beside a steep edge they take in its tail.", "The rest of the states lies in shells that aren't named, such as most elements' outer s, or in no orbital, as between the atoms. Most metals' empty p shells aren't projected on, so their neighbours' counts and shares take in part of that weight.", "These states are calculated without spin–orbit coupling, which would split W 5d."], "caution": "The crystal's structure or ground state is in some doubt; see the notes after the results.", "values": {"filled_shells": {"W 5d": {"electrons_per_atom": 5.3, "centre_eV": -2.74, "lower_mark_eV": -6.3, "upper_mark_eV": -0.7}, "Al 3p": {"electrons_per_atom": 2.1, "centre_eV": -4.8, "lower_mark_eV": -11.0, "upper_mark_eV": -1.6}, "Ge 4s": {"electrons_per_atom": 1.2, "centre_eV": -9.45, "lower_mark_eV": -12.1, "upper_mark_eV": -4.0}, "Ge 4p": {"electrons_per_atom": 2.8, "centre_eV": -4.46, "lower_mark_eV": -8.3, "upper_mark_eV": -1.8}}, "states_at_the_fermi_level_per_eV_per_atom": 0.45, "mean_states_per_eV_per_atom_in_ranges_from_the_fermi_level": {"−1.5 to 0 eV": 0.32, "−0.3 to 0 eV": 0.44, "0 to 0.3 eV": 0.52, "0 to 1.5 eV": 0.28}, "shares_at_the_fermi_level_percent": {"W 5d": 80, "Al 3p": 8, "Ge 4p": 6, "Ge 4s": 1, "the rest": 4}, "states_at_the_fermi_level_per_eV_per_atom_of_its_element": {"W 5d": 1.09, "Al 3p": 0.1, "Ge 4s": 0.015, "Ge 4p": 0.088}}, "structure": {"cell": {"a": 4.827, "b": 8.836, "c": 8.391}, "sites": [["W", "8a", 0, 0, 0], ["Al", "8a", 0, 0, 0.3381], ["Ge", "8a", 0, 0, 0.6617]], "relaxed_in": "r²SCAN", "starting_structure": "a calculated one from the Alexandria database"}, "ground_state": {"method": "r²SCAN", "program": "our DFT code", "energy_above_hull_meV_per_atom": 40, "magnetic_order": "none"}, "notes_on_the_results": {"notes": ["Within 1.5 eV of the Fermi level the density of states, per eV and atom and averaged over about 0.1 eV, is highest (0.63) at +0.35 eV. It stays above half of that from −0.42 to +0.58 eV. Within 1.5 eV of the Fermi level it is lowest (0.059) at +0.80 eV.", "The remaining notes are on the crystal's structure and ground state.", "Another structure of this formula, one built by analogy with a form of MoAlGe, in space group P3_212, lies 20 meV per atom below the crystal."]}, "run_times": {"this_property": ["Our DFT code, r²SCAN single point with density of states (6 atoms, 9×9×9 k-mesh, 17×17×17 k-mesh for the density of states): 30 s on 16 vCPUs (AMD EPYC)."]}}